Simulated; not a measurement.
{"subject": "Diffusion of Bi along the coincidence interface of Cu(001) with TiN(001)", "series": ["Solutes and the host's own atoms diffusing along the coincidence interface of Cu(001) with TiN(001), in which the moving element changes", "Diffusion of Bi along interfaces of Cu (fcc), in which the liner or cap changes"], "method": "Plane-wave PAW r²SCAN, at a cutoff of 510 eV, with no spin–orbit coupling, zero-point energy, tunnelling or entropy. The periodic cell has 177 sites and one defect, 9.1 Å from its images. Its size is fixed, as are the atoms at its second interface, 15.0 Å away through the Cu and 8.7 Å on the other side. The perfect crystal's cell has 108 sites, and meshes that are about as dense. A learned potential proposed the defect's forms and the hops between them, some of several atoms at once, from 4.5 Å into the Cu, where heights are negative, to 1.0 Å beyond the interface. The guest wasn't tried on the sites of the TiN or inside that, where it may lie lower. An optimiser of ours then relaxed on r²SCAN's forces the forms that might be lowest, and the forms and saddles of the lowest routes, aiming at 0.03 eV/Å, on 5 k-points and with a Gaussian smearing of 0.25 eV. Those runs had no spin. It passed by those of the host's hops that the potential, corrected by the case's DFT results, put about 0.3 eV or more under their route's top. Hops in which atoms pass from site to site in a ring round the cell were left out. Each relaxed hop was traced from end to end, in steps that move no atom by more than about 1 Å, so a short one may have no points but its ends and its top. No frequencies were calculated. Each energy is a single point on 30 k-points, with a search for lower electronic states, extrapolated from a smearing of 0.15 eV. There the program solves a few k-points and interpolates to the rest, and the search's trials take a coarser mesh. The other methods are such single points on r²SCAN's deciding structures, on 30 k-points, scaled to their own volume of Cu: PBEsol (480 eV, lengths × 0.9964) and RPBE (480 eV, lengths × 1.0269). Lengths, charges and moments are r²SCAN's. A route is a chain of hops that carries Bi on without end, at least partly along the named direction, and its migration barrier is its highest point over that defect's lowest form. A guest and its vacancy or extra atom travel together, within about half the cell's width, so routes on which they part are left out. Each activation energy counts from the lowest state in its own cell, so where the interface binds the mover it can have a higher one than the crystal and still carry more. An activation energy adds the cost of forming that defect from the lowest state of Bi in the same cell, with the host's atoms taken from or given to the perfect crystal.", "known_errors": "In random cases without a gap, a second search, twice as hard and on another potential, changed the easiest direction's value by 0.03 eV on average (2% of the mean value), and by over 0.1 eV in 4 of 32, and the other direction's by 0.02 eV on average (1% of the mean value), and by over 0.1 eV in 3 of 32. In tests, mostly of metals' grain boundaries, a new search in a cell of about twice the area changed the easiest direction's value by 0.15 eV on average (8% of the mean value), and by over 0.1 eV in 7 of 12, and the other direction's by 0.13 eV on average (6% of the mean value), and by over 0.1 eV in 3 of 11. One ordered boundary or interface at 0 K isn't a real one, which is more disordered and has many routes.", "lab_check": "This sort missed its lab check, of activation energies along wires' interfaces. Differences between liners or caps were off by 0.39 eV, or 128% of their measured size. Real liners and caps are often amorphous, and ours are crystals.", "clean_interface": {"method": "r²SCAN", "surface_cells_of_wire_and_partner": [13, 9], "angle_between_their_shortest_lattice_vectors_deg": 33.7, "wire_strain_percent": 0, "partner_principal_strains_percent": [1.5, 1.5], "wire_thickness_A": 15.0, "partner_thickness_A": 8.6, "wire_atoms_in_a_full_layer": 13, "wire_atoms_added_at_the_interface": 1, "wires_outer_layers": [{"atoms": 14, "spacing_from_the_partners_first_layer_A": 2.32}], "pairs_across_the_interface": {"Cu-N": {"shortest_A": 1.99, "within_2.44_A": {"pairs_per_nm2": 7.2, "mean_A": 2.01}}, "Cu-Ti": {"shortest_A": 2.67, "within_3.5_A": {"pairs_per_nm2": 45.7, "mean_A": 2.96}}}, "work_of_separation_J_m2": 1.44, "parted_face": "The faces keep the interface's own arrangement or number of atoms, so they aren't both perfect.", "work_of_adhesion_against_a_perfect_face_J_m2": 1.32, "work_of_parting_one_layer_within_the_wire_J_m2": 2.85, "found_by": "learned potentials' searches over translations and the number of the wire's atoms, with the lowest forms relaxed in r²SCAN. The orientation and termination were chosen, and the interface was kept sharp."}, "doubts": ["Some of these results are doubtful; see the notes after them."], "in_the_perfect_crystal": [{"defect": "Bi on a site", "searched": {"PET-MAD": {"starts": 5, "forms": 1}, "r²SCAN": {"forms": 1}}, "forms": [{"form": "A", "Bi": {"neighbours_A": {"Cu": [2.66, 2.66, 2.66, 2.67, 2.67, 2.67, 2.67, 2.67, 2.67, 2.67, 2.67, 2.67]}, "next_atom_beyond_those_A": 3.59, "Voronoi_volume_A3": 13.4, "from_the_nearest_Cu_site_A": 0.0, "Bader_charge_e": 0.14}, "over_the_lowest_form_eV": {"r²SCAN": 0.0}}], "lowest_form_over_the_lowest_state_of_Bi_here_eV": {"r²SCAN": 0.0, "PBEsol": 0.0, "RPBE": 0.0}}, {"defect": "Bi in place of Cu, with one Cu vacancy", "searched": {"PET-MAD": {"starts": 20, "forms": 5, "paths": 9}, "r²SCAN": {"forms": 2, "paths": 2, "further_tops_looked_at": 1}}, "forms": [{"form": "A", "Bi": {"neighbours_A": {"Cu": [2.59, 2.59, 2.59, 2.59, 2.67, 2.67, 2.77, 2.77, 2.78, 2.78, 2.85]}, "next_atom_beyond_those_A": 3.34, "Voronoi_volume_A3": 15.1, "from_the_nearest_Cu_site_A": 0.32, "Bader_charge_e": 0.17}, "emptiest_Cu_site_before_it_was_emptied": {"neighbours_A": {"Cu": [2.53, 2.53, 2.53, 2.53, 2.53, 2.53, 2.53, 2.53, 2.53, 2.53, 2.53, 2.53]}, "next_atom_beyond_those_A": 3.58, "Voronoi_volume_A3": 11.4}, "nearest_atom_to_that_site_now_A": 2.21, "Bi_to_that_A": 2.21, "over_the_lowest_form_eV": {"r²SCAN": 0.0}}, {"form": "B", "Bi": {"neighbours_A": {"Cu": [2.65, 2.66, 2.66, 2.66, 2.66, 2.67, 2.67, 2.68, 2.68, 2.68, 2.68, 2.68]}, "next_atom_beyond_those_A": 3.57, "Voronoi_volume_A3": 13.4, "from_the_nearest_Cu_site_A": 0.03, "Bader_charge_e": 0.14}, "emptiest_Cu_site_before_it_was_emptied": {"neighbours_A": {"Cu": [2.53, 2.53, 2.53, 2.53, 2.53, 2.53, 2.53, 2.53, 2.53, 2.53, 2.53, 2.53]}, "next_atom_beyond_those_A": 3.58, "Voronoi_volume_A3": 11.4}, "nearest_atom_to_that_site_now_A": 2.39, "Bi_to_that_A": 4.35, "over_the_lowest_form_eV": {"r²SCAN": 0.59}}], "lowest_form_over_the_lowest_state_of_Bi_here_eV": {"r²SCAN": 0.55, "PBEsol": 0.65, "RPBE": 0.49}, "main_hops": [{"hop": 1, "between_forms": ["A", "A"], "atoms_that_move_A": [["Bi", 1.89]], "Bi_at_the_top": {"neighbours_A": {"Cu": [2.51, 2.51, 2.51, 2.51, 2.84, 2.84, 2.84, 2.85]}, "next_atom_beyond_those_A": 3.33, "Voronoi_volume_A3": 16.3, "Bader_charge_e": 0.26}, "top_over_its_two_ends_eV": {"r²SCAN": [0.31, 0.31]}, "top_over_the_lowest_form_eV": {"r²SCAN": 0.31}}, {"hop": 2, "between_forms": ["A", "B"], "atoms_that_move_A": [["Cu", 2.38]], "Cu_at_the_top": {"neighbours_A": {"Cu": [2.33, 2.34, 2.35, 2.37]}, "next_atom_beyond_those_A": 2.69, "Voronoi_volume_A3": 14.6, "Bader_charge_e": 0.06}, "top_over_its_two_ends_eV": {"r²SCAN": [0.91, 0.33]}, "top_over_the_lowest_form_eV": {"r²SCAN": 0.91}}], "lowest_route_in_any_direction": {"hops_in_a_repeat": 7, "repeat_A": 2.53, "highest_hop": 2, "migration_barrier_eV": {"r²SCAN": 0.91, "PBEsol": 0.92, "RPBE": 0.78}}}, {"defect": "Bi as an interstitial, or on a site beside an interstitial Cu atom", "not_calculated": "The learned potential put this defect's forms, and any routes that it found, over 1 eV above another's."}], "at_the_interface": [{"defect": "Bi on a site", "searched": {"PET-MAD": {"starts": 30, "forms": 14}, "r²SCAN": {"forms": 2}}, "forms": [{"form": "A", "Bi": {"height_A": -2.53, "neighbours_A": {"Cu": [2.65, 2.67, 2.72, 2.75, 2.76, 2.77, 2.79, 2.84, 2.89, 2.9, 2.91, 3.15, 3.15, 3.3]}, "next_atom_beyond_those_A": 3.49, "Voronoi_volume_A3": 15.7, "from_the_nearest_Cu_site_A": 0.1, "Bader_charge_e": 0.17}, "over_the_lowest_form_eV": {"r²SCAN": 0.0}}], "lowest_form_over_the_lowest_state_of_Bi_here_eV": {"r²SCAN": 0.02, "PBEsol": 0.0, "RPBE": 0.0}}, {"defect": "Bi in place of Cu, with one Cu vacancy", "searched": {"PET-MAD": {"starts": 292, "forms": 191, "paths": 283}, "r²SCAN": {"forms": 29, "paths": 18, "further_tops_looked_at": 10}}, "forms": [{"form": "A", "Bi": {"height_A": -2.36, "neighbours_A": {"Cu": [2.71, 2.73, 2.73, 2.76, 2.81, 2.81, 2.81, 2.88, 3.01, 3.06, 3.16, 3.28]}, "next_atom_beyond_those_A": 3.45, "Voronoi_volume_A3": 17.9, "from_the_nearest_Cu_site_A": 0.37, "Bader_charge_e": 0.14}, "emptiest_Cu_site_before_it_was_emptied": {"height_A": -1.26, "neighbours_A": {"Cu": [2.4, 2.48, 2.51, 2.51, 2.54, 2.54, 2.54, 2.65, 3.0], "N": [2.57], "Ti": [2.74]}, "next_atom_beyond_those_A": 3.21, "Voronoi_volume_A3": 12.7}, "nearest_atom_to_that_site_now_A": 2.06, "Bi_to_that_A": 2.13, "over_the_lowest_form_eV": {"r²SCAN": 0.0}}, {"form": "B", "Bi": {"height_A": -2.4, "neighbours_A": {"Cu": [2.73, 2.74, 2.76, 2.77, 2.79, 2.87, 2.87, 2.9, 2.92, 2.97, 2.99, 3.1, 3.17, 3.41]}, "next_atom_beyond_those_A": 3.56, "Voronoi_volume_A3": 16.8, "from_the_nearest_Cu_site_A": 0.29, "Bader_charge_e": 0.12}, "emptiest_Cu_site_before_it_was_emptied": {"height_A": -1.56, "neighbours_A": {"Cu": [2.34, 2.36, 2.4, 2.42, 2.43, 2.45, 2.57, 2.57, 2.81], "Ti": [2.69]}, "next_atom_beyond_those_A": 3.22, "Voronoi_volume_A3": 11.8}, "nearest_atom_to_that_site_now_A": 1.62, "Bi_to_that_A": 3.97, "host_atoms_well_off_their_sites": 1, "over_the_lowest_form_eV": {"r²SCAN": 0.1}}, {"form": "C", "Bi": {"height_A": -1.3, "neighbours_A": {"Cu": [2.66, 2.66, 2.66, 2.67, 2.85, 2.85, 3.16, 3.17], "Ti": [2.94, 2.94], "N": [2.99, 2.99]}, "next_atom_beyond_those_A": 3.49, "Voronoi_volume_A3": 17.0, "from_the_nearest_Cu_site_A": 1.33, "Bader_charge_e": -0.03}, "emptiest_Cu_site_before_it_was_emptied": {"height_A": -0.77, "neighbours_A": {"N": [1.99]}, "next_atom_beyond_those_A": 2.41, "Voronoi_volume_A3": 12.0}, "nearest_atom_to_that_site_now_A": 1.34, "Bi_to_that_A": 1.34, "over_the_lowest_form_eV": {"r²SCAN": 0.12}}, {"form": "D", "Bi": {"height_A": -1.33, "neighbours_A": {"Cu": [2.63, 2.65, 2.67, 2.67, 2.74, 2.78, 3.03, 3.18], "Ti": [2.82, 3.18], "N": [3.01, 3.06]}, "next_atom_beyond_those_A": 3.48, "Voronoi_volume_A3": 17.0, "from_the_nearest_Cu_site_A": 0.58, "Bader_charge_e": -0.05}, "emptiest_Cu_site_before_it_was_emptied": {"height_A": -0.77, "neighbours_A": {"N": [1.99]}, "next_atom_beyond_those_A": 2.41, "Voronoi_volume_A3": 12.0}, "nearest_atom_to_that_site_now_A": 1.9, "Bi_to_that_A": 1.9, "over_the_lowest_form_eV": {"r²SCAN": 0.26}}, {"form": "E", "Bi": {"height_A": -1.32, "neighbours_A": {"Cu": [2.64, 2.65, 2.68, 2.69, 2.79, 2.82, 2.83, 2.96], "Ti": [2.81, 3.19], "N": [3.01, 3.03]}, "next_atom_beyond_those_A": 3.41, "Voronoi_volume_A3": 16.3, "from_the_nearest_Cu_site_A": 0.57, "Bader_charge_e": -0.02}, "emptiest_Cu_site_before_it_was_emptied": {"height_A": -0.77, "neighbours_A": {"N": [1.99]}, "next_atom_beyond_those_A": 2.41, "Voronoi_volume_A3": 12.0}, "nearest_atom_to_that_site_now_A": 1.62, "Bi_to_that_A": 1.92, "host_atoms_well_off_their_sites": 1, "over_the_lowest_form_eV": {"r²SCAN": 0.38}}, {"form": "F", "Bi": {"height_A": -1.37, "neighbours_A": {"Cu": [2.55, 2.6, 2.72, 2.75, 2.89, 2.94, 2.95, 2.98], "Ti": [2.85, 3.18], "N": [3.0, 3.11]}, "next_atom_beyond_those_A": 3.48, "Voronoi_volume_A3": 17.4, "from_the_nearest_Cu_site_A": 0.56, "Bader_charge_e": -0.02}, "emptiest_Cu_site_before_it_was_emptied": {"height_A": -1.26, "neighbours_A": {"Cu": [2.4, 2.48, 2.51, 2.51, 2.54, 2.54, 2.54, 2.65, 3.0], "N": [2.57], "Ti": [2.74]}, "next_atom_beyond_those_A": 3.21, "Voronoi_volume_A3": 12.7}, "nearest_atom_to_that_site_now_A": 2.24, "Bi_to_that_A": 2.24, "host_atoms_well_off_their_sites": 3, "over_the_lowest_form_eV": {"r²SCAN": 0.54}}], "lowest_form_over_the_lowest_state_of_Bi_here_eV": {"r²SCAN": 0.0, "PBEsol": 0.08, "RPBE": 0.04}, "main_hops": [{"hop": 1, "between_forms": ["C", "D"], "atoms_that_move_A": [["Cu", 2.84], ["Cu", 2.67], ["Cu", 2.64], ["Bi", 2.47]], "Bi_at_the_top": {"height_A": -1.31, "neighbours_A": {"Cu": [2.54, 2.55, 2.61, 2.62, 3.02, 3.09], "N": [2.71], "Ti": [2.91]}, "next_atom_beyond_those_A": 3.18, "Voronoi_volume_A3": 17.7, "Bader_charge_e": 0.04}, "top_over_its_two_ends_eV": {"r²SCAN": [0.72, 0.57]}, "top_over_the_lowest_form_eV": {"r²SCAN": 0.84}}, {"hop": 2, "between_forms": ["E", "F"], "atoms_that_move_A": [["Cu", 2.08], ["Cu", 1.81], ["Cu", 0.95], ["Cu", 0.83], ["Cu", 0.82]], "Cu_at_the_top": {"height_A": -0.98, "neighbours_A": {"N": [2.26], "Cu": [2.41, 2.41, 2.45, 2.56, 2.8], "Ti": [2.62]}, "next_atom_beyond_those_A": 2.93, "Voronoi_volume_A3": 14.2, "Bader_charge_e": -0.02}, "top_over_its_two_ends_eV": {"r²SCAN": [0.58, 0.42]}, "top_over_the_lowest_form_eV": {"r²SCAN": 0.95}}], "lowest_route_along_[110]": {"hops_in_a_repeat": 23, "repeat_A": {"[110]": 7.58, "[-110]": 5.06}, "highest_hop": 2, "migration_barrier_eV": {"r²SCAN": 0.95, "PBEsol": 0.93, "RPBE": 0.86}}, "lowest_route_along_[-110]": {"hops_in_a_repeat": 23, "repeat_A": {"[110]": 7.58, "[-110]": 5.06}, "highest_hop": 2, "migration_barrier_eV": {"r²SCAN": 0.95, "PBEsol": 0.93, "RPBE": 0.86}}}, {"defect": "Bi as an interstitial, or on a site beside an interstitial Cu atom", "searched": {"PET-MAD": {"starts": 251, "forms": 119, "paths": 372}, "r²SCAN": {"forms": 31, "paths": 27, "further_tops_looked_at": 5}}, "forms": [{"form": "A", "Bi": {"height_A": -2.57, "neighbours_A": {"Cu": [2.69, 2.7, 2.76, 2.78, 2.79, 2.81, 2.81, 2.91, 2.93, 2.99, 3.01, 3.08, 3.1, 3.11]}, "next_atom_beyond_those_A": 3.47, "Voronoi_volume_A3": 16.1, "from_the_nearest_Cu_site_A": 0.14, "Bader_charge_e": 0.23}, "Cu_atom_farthest_off_a_site": {"height_A": -1.46, "neighbours_A": {"Cu": [2.34, 2.34, 2.36, 2.38, 2.62, 2.66, 2.67, 2.68], "Ti": [2.62]}, "next_atom_beyond_those_A": 3.01, "Voronoi_volume_A3": 12.8, "from_the_nearest_Cu_site_A": 1.23}, "Bi_to_that_A": 3.01, "host_atoms_well_off_their_sites": 3, "over_the_lowest_form_eV": {"r²SCAN": 0.0}}, {"form": "B", "Bi": {"height_A": -1.33, "neighbours_A": {"Cu": [2.5, 2.58, 2.73, 2.73, 2.78, 2.8, 2.87, 2.88], "N": [2.74], "Ti": [3.05, 3.15]}, "next_atom_beyond_those_A": 3.18, "Voronoi_volume_A3": 15.6, "from_the_nearest_Cu_site_A": 0.7, "Bader_charge_e": 0.1}, "Cu_atom_farthest_off_a_site": {"height_A": -1.5, "neighbours_A": {"Cu": [2.3, 2.32, 2.32, 2.34, 2.53, 2.57, 2.58, 2.73], "Ti": [2.63]}, "next_atom_beyond_those_A": 3.12, "Voronoi_volume_A3": 12.2, "from_the_nearest_Cu_site_A": 1.27}, "Bi_to_that_A": 4.6, "host_atoms_well_off_their_sites": 3, "over_the_lowest_form_eV": {"r²SCAN": 0.81}}, {"form": "C", "Bi": {"height_A": -1.32, "neighbours_A": {"Cu": [2.49, 2.5, 2.54, 2.65, 2.66, 2.71, 2.85, 3.12], "Ti": [2.8], "N": [2.9]}, "next_atom_beyond_those_A": 3.32, "Voronoi_volume_A3": 15.0, "from_the_nearest_Cu_site_A": 1.39, "Bader_charge_e": 0.02}, "host_atoms_well_off_their_sites": 3, "over_the_lowest_form_eV": {"r²SCAN": 1.19}}, {"form": "D", "Bi": {"height_A": -1.39, "neighbours_A": {"Cu": [2.53, 2.56, 2.7, 2.74, 2.76, 2.79, 3.0, 3.02, 3.06], "N": [2.8], "Ti": [3.06]}, "next_atom_beyond_those_A": 3.19, "Voronoi_volume_A3": 16.5, "from_the_nearest_Cu_site_A": 0.82, "Bader_charge_e": 0.08}, "Cu_atom_farthest_off_a_site": {"height_A": -2.51, "neighbours_A": {"Cu": [2.25, 2.33, 2.33, 2.37, 2.38, 2.4, 2.5, 2.57]}, "next_atom_beyond_those_A": 3.02, "Voronoi_volume_A3": 11.7, "from_the_nearest_Cu_site_A": 1.45}, "Bi_to_that_A": 3.02, "host_atoms_well_off_their_sites": 4, "over_the_lowest_form_eV": {"r²SCAN": 1.24}}], "lowest_form_over_the_lowest_state_of_Bi_here_eV": {"r²SCAN": 0.35, "PBEsol": 0.32, "RPBE": 0.15}, "main_hops": [{"hop": 1, "between_forms": ["one that isn't listed", "one that isn't listed"], "atoms_that_move_A": [["Cu", 2.28], ["Cu", 2.28], ["Cu", 1.67], ["Cu", 1.27], ["Bi", 1.21], ["Cu", 1.12]], "Bi_at_the_top": {"height_A": -1.43, "neighbours_A": {"Cu": [2.59, 2.67, 2.68, 2.72, 2.75, 2.79, 2.82, 2.92, 3.23], "N": [2.85], "Ti": [2.96]}, "next_atom_beyond_those_A": 3.34, "Voronoi_volume_A3": 16.6, "Bader_charge_e": 0.04}, "top_over_the_lowest_form_eV": {"r²SCAN": 1.43}}, {"hop": 2, "between_forms": ["B", "C"], "atoms_that_move_A": [["Cu", 2.01], ["Cu", 1.26], ["Cu", 1.19], ["Bi", 1.11]], "Bi_at_the_top": {"height_A": -1.31, "neighbours_A": {"Cu": [2.57, 2.58, 2.58, 2.61, 2.67, 2.79, 2.82], "N": [2.71], "Ti": [2.95]}, "next_atom_beyond_those_A": 3.26, "Voronoi_volume_A3": 15.7, "Bader_charge_e": 0.12}, "top_over_its_two_ends_eV": {"r²SCAN": [0.65, 0.26]}, "top_over_the_lowest_form_eV": {"r²SCAN": 1.46}}, {"hop": 3, "between_forms": ["D", "B"], "atoms_that_move_A": [["Cu", 2.24], ["Cu", 1.55], ["Cu", 1.4], ["Cu", 1.02], ["Cu", 0.82]], "Cu_at_the_top": {"height_A": -2.25, "neighbours_A": {"Cu": [2.22, 2.27, 2.27, 2.32, 2.33, 2.46, 2.56, 2.65]}, "next_atom_beyond_those_A": 3.13, "Voronoi_volume_A3": 11.7, "Bader_charge_e": -0.13}, "top_over_its_two_ends_eV": {"r²SCAN": [0.27, 0.7]}, "top_over_the_lowest_form_eV": {"r²SCAN": 1.51}}], "lowest_route_along_[110]": {"highest_hop": 3, "migration_barrier_eV": {"r²SCAN": 1.51, "PBEsol": 1.62, "RPBE": 1.32}}, "lowest_route_along_[-110]": {"highest_hop": 3, "migration_barrier_eV": {"r²SCAN": 1.51, "PBEsol": 1.62, "RPBE": 1.32}}}], "result": {"in the perfect crystal": {"carried_in_r²SCAN_by": "Bi in place of Cu, with one Cu vacancy", "activation_energy_eV": {"r²SCAN": 1.46, "PBEsol": 1.56, "RPBE": 1.27}}, "along [110]": {"carried_in_r²SCAN_by": "Bi in place of Cu, with one Cu vacancy", "activation_energy_eV": {"r²SCAN": 0.95, "PBEsol": 1.01, "RPBE": 0.9}}, "along [-110]": {"carried_in_r²SCAN_by": "Bi in place of Cu, with one Cu vacancy", "activation_energy_eV": {"r²SCAN": 0.95, "PBEsol": 1.01, "RPBE": 0.9}}, "segregation_energy_eV_negative_if_bound": {"r²SCAN": -1.3, "PBEsol": -1.32, "RPBE": -1.25}, "easiest_top_over_the_lowest_state_in_the_perfect_crystal_eV": {"r²SCAN": -0.34, "PBEsol": -0.31, "RPBE": -0.36}, "easiest_direction_less_the_perfect_crystal_eV": {"r²SCAN": -0.51, "PBEsol": -0.56, "RPBE": -0.37}, "agreement": "The methods agree on the sign. In r²SCAN, PBEsol and RPBE the activation energy is lower along the interface. They span 0.19 eV, or 34% of the largest.", "with_the_segregation_energy_counted": {"about": "That difference plus the segregation energy is the change in the activation energy of the flux of Bi, while it's dilute and in equilibrium with the perfect crystal. A strongly bound one soon fills its sites, and then gains less.", "easiest_direction_less_the_perfect_crystal_eV": {"r²SCAN": -1.8, "PBEsol": -1.88, "RPBE": -1.62}, "agreement": "The methods agree on the sign. In r²SCAN, PBEsol and RPBE that flux has a lower activation energy along the interface. They span 0.26 eV, or 14% of the largest."}, "log10_rates": {"about": "The common logarithm of (kT/h) exp(−E/kT), per second, with that activation energy as E. The prefactor is assumed, and entropies and correlation are left out, so it may be off by a few powers of ten.", "at_100_C": {"easiest direction": {"r²SCAN": 0.1, "PBEsol": -0.8, "RPBE": 0.7, "spread": 1.5}, "perfect crystal": {"r²SCAN": -6.8, "PBEsol": -8.2, "RPBE": -4.3, "spread": 3.9}}, "at_400_C": {"easiest direction": {"r²SCAN": 6.0, "PBEsol": 5.6, "RPBE": 6.4, "spread": 0.8}, "perfect crystal": {"r²SCAN": 2.2, "PBEsol": 1.5, "RPBE": 3.6, "spread": 2.1}}}}, "structures": {"of": "Bi in place of Cu, with one Cu vacancy, at the interface, relaxed in r²SCAN", "cell_A": [[-7.5849, 5.0566, 0.0], [-5.0566, -7.5849, 0.0], [3.7924, -2.5283, 23.6599]], "interface_at_z_A": 11.83, "symbols": "Ti N Ti N Ti N Ti N Ti N Ti N Ti N Ti N Ti N Cu Cu Cu Cu Cu Cu Cu Cu Cu Cu Cu Cu Cu Ti N Ti N Ti N Ti N Ti N Ti N Ti N Ti N Ti N Ti N Ti N Ti N Ti N Ti N Ti N Ti N Ti N Ti N Ti N Ti N Ti N Ti N Ti N Ti N Ti N Ti N Ti N Cu Cu Cu Cu Cu Cu Cu Cu Cu Cu Cu Cu Cu Cu Cu Cu Cu Cu Cu Cu Cu Cu Cu Cu Cu Cu Cu Cu Cu Cu Cu Cu Cu Cu Cu Cu Cu Cu Cu Cu Cu Cu Cu Cu Cu Cu Cu Cu Cu Cu Cu Cu Cu Cu Cu Cu Cu Cu Cu Cu Cu Cu Cu Cu Cu Cu Cu Cu Cu Cu Cu Cu Cu Cu Cu Cu Cu Cu Cu Cu Cu Cu Cu Cu Cu Cu Cu Cu Cu Cu Bi", "lowest_form_A": [[10.54, 2.14, 19.23], [12.64, 2.53, 19.19], [7.21, -2.96, 19.23], [9.26, -2.53, 19.24], [8.89, -0.43, 19.23], [10.96, -0.0, 19.24], [13.02, 0.43, 19.23], [10.11, -6.74, 19.23], [9.68, -4.68, 19.23], [11.78, -4.2, 19.31], [11.34, -2.1, 19.23], [13.5, -1.66, 19.32], [8.01, 3.84, 19.24], [10.11, 4.21, 19.23], [4.63, -1.31, 19.24], [6.72, -0.87, 19.32], [6.32, 1.26, 19.27], [8.45, 1.66, 19.31], [6.32, 1.26, 21.86], [13.81, -1.35, 21.41], [8.88, -1.25, 21.75], [8.76, 1.35, 21.41], [8.83, 3.83, 21.75], [11.39, -6.36, 21.75], [11.34, -1.28, 21.75], [11.37, 1.24, 21.68], [6.3, -3.79, 21.67], [6.41, -1.18, 21.41], [13.93, 1.26, 21.67], [8.85, -3.77, 21.68], [11.46, -3.88, 21.41], [4.26, 0.84, 12.99], [6.33, 1.25, 13.03], [5.93, 3.3, 13.04], [8.03, 3.78, 13.04], [2.52, -1.64, 13.02], [4.64, -1.27, 13.04], [6.75, -0.81, 13.03], [8.86, -0.43, 13.0], [8.39, 1.66, 12.98], [10.57, 2.12, 12.94], [10.14, 4.18, 13.04], [7.17, -2.94, 12.99], [9.29, -2.57, 12.99], [11.4, -2.12, 13.02], [10.96, 0.03, 12.96], [13.1, 0.43, 12.96], [12.7, 2.54, 13.0], [9.69, -4.65, 12.99], [6.33, 1.26, 15.13], [8.44, 1.68, 15.05], [8.02, 3.78, 15.09], [10.13, 4.21, 15.05], [4.64, -1.27, 15.09], [6.75, -0.84, 15.07], [8.87, -0.42, 15.08], [10.97, 0.0, 15.02], [10.54, 2.1, 15.06], [12.65, 2.53, 15.01], [7.18, -2.94, 15.08], [9.28, -2.53, 15.04], [11.38, -2.11, 15.08], [5.91, 3.36, 15.07], [13.07, 0.41, 15.07], [2.53, -1.69, 15.04], [9.72, -4.63, 15.1], [4.22, 0.84, 15.06], [8.43, 1.68, 17.2], [10.54, 2.11, 17.18], [10.12, 4.2, 17.16], [7.17, -2.95, 17.19], [6.75, -0.84, 17.19], [8.85, -0.42, 17.19], [10.96, 0.01, 17.16], [13.06, 0.42, 17.18], [12.65, 2.52, 17.15], [9.7, -4.64, 17.2], [9.28, -2.54, 17.16], [11.38, -2.11, 17.2], [13.49, -1.69, 17.19], [8.01, 3.79, 17.2], [10.11, -6.74, 17.16], [4.64, -1.26, 17.2], [11.81, -4.22, 17.2], [6.32, 1.26, 17.24], [7.57, 2.55, 23.42], [15.12, -0.02, 23.42], [10.08, 0.03, 23.43], [10.09, 2.5, 23.39], [5.08, -2.5, 23.42], [12.63, -5.08, 23.42], [12.65, -0.01, 23.39], [12.63, 2.53, 23.41], [7.55, -2.51, 23.39], [7.6, 0.0, 23.42], [10.12, -5.03, 23.39], [10.12, -2.56, 23.43], [12.6, -2.53, 23.42], [5.05, 6.33, 1.52], [7.56, -3.8, 1.52], [7.57, 3.79, 1.52], [2.51, -1.27, 1.52], [2.52, 1.27, 1.54], [10.1, -1.26, 1.54], [10.1, 3.8, 1.52], [5.03, -1.26, 1.52], [5.04, 1.25, 1.54], [5.03, 3.8, 1.55], [7.57, -1.27, 1.55], [7.56, 1.28, 1.54], [10.08, 1.26, 1.54], [6.3, 5.07, 3.3], [1.24, 0.0, 3.32], [8.83, 2.54, 3.32], [8.82, 5.06, 3.3], [3.75, -0.01, 3.33], [3.77, 2.53, 3.33], [11.35, 2.52, 3.31], [6.28, -2.53, 3.3], [6.29, -0.0, 3.32], [6.3, 2.54, 3.32], [8.82, -2.54, 3.31], [8.82, 0.0, 3.31], [11.35, 0.02, 3.31], [2.48, -1.28, 5.12], [2.48, 1.26, 5.12], [10.08, 3.81, 5.1], [5.01, -1.31, 5.08], [5.03, 1.27, 5.08], [5.03, 3.84, 5.08], [7.52, -3.79, 5.08], [7.55, -1.3, 5.07], [7.56, 1.26, 5.09], [7.56, 3.84, 5.08], [10.08, -1.26, 5.07], [10.09, 1.27, 5.1], [12.61, 1.27, 5.1], [3.79, -0.03, 6.8], [3.76, 2.61, 6.82], [6.25, -2.55, 6.97], [6.28, -0.08, 6.79], [6.29, 2.6, 6.8], [6.27, 5.07, 6.96], [8.74, -2.55, 6.87], [8.83, -0.06, 6.85], [8.8, 2.57, 6.8], [8.82, 5.05, 7.0], [11.34, 0.04, 6.9], [11.34, 2.59, 6.89], [8.74, -5.08, 6.89], [5.07, 1.36, 8.46], [4.94, 3.85, 8.78], [7.59, -1.38, 8.82], [7.48, 1.14, 8.43], [7.58, 3.6, 8.69], [10.03, -1.31, 8.67], [9.99, 1.42, 8.5], [10.04, 3.97, 9.12], [5.1, -1.15, 8.7], [12.43, 1.33, 8.8], [10.14, -3.81, 8.4], [6.18, 2.48, 10.39], [13.17, -0.08, 11.0], [8.74, -0.67, 11.01], [8.58, 1.7, 10.38], [4.69, -1.56, 11.09], [3.94, 0.71, 10.38], [10.88, 0.21, 10.28], [10.85, 2.53, 10.9], [6.9, -2.71, 10.96], [6.43, 0.06, 10.41], [7.49, -3.84, 8.8], [9.23, -2.97, 10.34], [11.41, -2.02, 11.03], [8.14, 3.95, 11.08], [2.4, -1.35, 9.47]], "top_of_the_easiest_route_A": [[10.54, 2.14, 19.23], [12.64, 2.53, 19.19], [7.21, -2.96, 19.23], [9.26, -2.53, 19.24], [8.89, -0.43, 19.23], [10.96, -0.0, 19.24], [13.02, 0.43, 19.23], [10.11, -6.74, 19.23], [9.68, -4.68, 19.23], [11.78, -4.2, 19.31], [11.34, -2.1, 19.23], [13.5, -1.66, 19.32], [8.01, 3.84, 19.24], [10.11, 4.21, 19.23], [4.63, -1.31, 19.24], [6.72, -0.87, 19.32], [6.32, 1.26, 19.27], [8.45, 1.66, 19.31], [6.32, 1.26, 21.86], [13.81, -1.35, 21.41], [8.88, -1.25, 21.75], [8.76, 1.35, 21.41], [8.83, 3.83, 21.75], [11.39, -6.36, 21.75], [11.34, -1.28, 21.75], [11.37, 1.24, 21.68], [6.3, -3.79, 21.67], [6.41, -1.18, 21.41], [13.93, 1.26, 21.67], [8.85, -3.77, 21.68], [11.46, -3.88, 21.41], [4.22, 0.77, 12.99], [6.32, 1.2, 12.99], [5.91, 3.32, 12.99], [7.98, 3.74, 13.08], [2.58, -1.75, 13.01], [4.63, -1.34, 13.03], [6.73, -0.94, 13.02], [8.83, -0.48, 12.96], [8.4, 1.65, 13.08], [10.55, 2.01, 13.08], [10.09, 4.17, 13.03], [7.12, -3.04, 12.95], [9.26, -2.61, 12.96], [11.37, -2.18, 12.91], [10.92, -0.07, 12.99], [13.07, 0.35, 12.94], [12.6, 2.4, 13.02], [9.68, -4.71, 12.96], [6.3, 1.22, 15.09], [8.41, 1.64, 15.1], [7.99, 3.75, 15.11], [10.11, 4.17, 15.06], [4.63, -1.3, 15.1], [6.74, -0.89, 15.06], [8.84, -0.48, 15.08], [10.95, -0.06, 15.03], [10.52, 2.05, 15.1], [12.64, 2.47, 15.04], [7.16, -3.01, 15.06], [9.26, -2.58, 15.01], [11.36, -2.16, 15.07], [5.88, 3.32, 15.05], [13.06, 0.36, 15.07], [2.52, -1.73, 15.05], [9.69, -4.68, 15.07], [4.21, 0.8, 15.04], [8.42, 1.66, 17.19], [10.53, 2.09, 17.21], [10.11, 4.2, 17.17], [7.17, -2.97, 17.19], [6.74, -0.86, 17.18], [8.84, -0.45, 17.2], [10.95, -0.03, 17.16], [13.06, 0.4, 17.19], [12.64, 2.5, 17.16], [9.69, -4.66, 17.18], [9.27, -2.56, 17.15], [11.37, -2.13, 17.19], [13.47, -1.71, 17.19], [8.0, 3.77, 17.22], [10.11, -6.76, 17.16], [4.64, -1.28, 17.21], [11.8, -4.23, 17.18], [6.31, 1.24, 17.23], [7.58, 2.59, 23.42], [15.14, 0.02, 23.43], [10.09, 0.07, 23.42], [10.1, 2.54, 23.39], [5.1, -2.47, 23.42], [12.64, -5.04, 23.43], [12.67, 0.02, 23.38], [12.65, 2.56, 23.41], [7.56, -2.48, 23.39], [7.62, 0.04, 23.42], [10.13, -5.0, 23.38], [10.14, -2.52, 23.43], [12.62, -2.49, 23.42], [5.08, 6.4, 1.53], [7.58, -3.72, 1.53], [7.6, 3.86, 1.52], [2.54, -1.2, 1.53], [2.55, 1.35, 1.54], [10.12, -1.18, 1.53], [10.12, 3.87, 1.53], [5.06, -1.19, 1.53], [5.07, 1.33, 1.53], [5.06, 3.88, 1.54], [7.6, -1.2, 1.55], [7.59, 1.36, 1.53], [10.11, 1.34, 1.54], [6.34, 5.16, 3.31], [1.28, 0.12, 3.3], [8.86, 2.65, 3.32], [8.86, 5.17, 3.32], [3.8, 0.1, 3.31], [3.82, 2.64, 3.3], [11.38, 2.64, 3.32], [6.32, -2.42, 3.32], [6.34, 0.12, 3.31], [6.34, 2.64, 3.31], [8.86, -2.42, 3.31], [8.86, 0.12, 3.32], [11.39, 0.12, 3.32], [2.53, -1.11, 5.09], [2.55, 1.42, 5.08], [10.13, 3.94, 5.11], [5.07, -1.1, 5.09], [5.07, 1.43, 5.09], [5.08, 3.94, 5.09], [7.61, -3.65, 5.08], [7.6, -1.12, 5.08], [7.6, 1.43, 5.1], [7.59, 3.95, 5.11], [10.14, -1.13, 5.07], [10.13, 1.41, 5.11], [12.67, 1.41, 5.08], [3.78, 0.22, 6.85], [3.83, 2.72, 6.91], [6.37, -2.32, 6.84], [6.33, 0.22, 6.86], [6.32, 2.74, 6.91], [6.31, 5.27, 6.91], [8.91, -2.37, 6.85], [8.84, 0.14, 6.84], [8.87, 2.71, 6.87], [8.86, 5.26, 6.85], [11.42, 0.16, 6.85], [11.44, 2.71, 6.86], [8.88, -4.89, 6.88], [5.12, 1.58, 8.75], [5.01, 4.14, 8.73], [7.61, -1.04, 8.66], [7.58, 1.41, 8.7], [7.64, 4.05, 8.57], [2.45, -1.04, 8.74], [10.09, -1.12, 8.68], [10.16, 1.4, 8.46], [10.28, 4.14, 8.68], [5.02, -1.0, 8.5], [12.64, 1.6, 8.89], [7.67, -3.58, 8.58], [10.22, -3.64, 8.71], [6.4, 3.09, 10.33], [13.5, 0.35, 10.91], [8.67, -0.21, 10.92], [6.16, -1.6, 10.47], [4.05, 0.16, 10.36], [11.12, 0.25, 10.34], [11.98, 3.73, 10.85], [6.31, 0.82, 10.98], [9.28, -4.85, 10.88], [8.88, -2.47, 10.3], [11.45, -2.29, 10.8], [8.67, 5.35, 10.42], [9.2, 2.62, 10.52]]}, "notes_on_the_results": {"doubts": ["For Bi as an interstitial, or on a site beside an interstitial Cu atom, at the interface: its highest hop along [110] moves 5 atoms at once, by 7.0 Å in all, in a cell only 9.1 Å wide, so its barrier may depend on that width.", "For Bi as an interstitial, or on a site beside an interstitial Cu atom, at the interface: its highest hop along [-110] moves 5 atoms at once, by 7.0 Å in all, in a cell only 9.1 Å wide, so its barrier may depend on that width."]}, "run_times": ["search for forms and paths on the learned potential PET-MAD, 32 runs (107 to 178 atoms): 2 to 3,515 s each on 8 vCPUs (AMD EPYC, AMD EPYC 9755, Intel Xeon).", "search for forms and paths on the learned potential PET-MAD, 4 runs (176 to 178 atoms): 54 to 5,020 s each on 16 vCPUs (AMD EPYC, AMD EPYC 9755, Intel Xeon).", "force constants on the learned potential PET-MAD, from which DFT's optimiser starts, 30 runs (176 to 178 atoms): 77 to 436 s each on 8 vCPUs (AMD EPYC, AMD EPYC 9755, Intel Xeon).", "r²SCAN relaxations of forms, paths and saddles in the DFT code, 40 runs (176 to 178 atoms): 11 to 259 s each on one H100.", "r²SCAN single point, with a search for lower electronic states, in the DFT code, 22 runs (107 to 178 atoms): 36 to 130 s each on one H100.", "PBEsol stresses of the perfect crystal, for its lattice, in the DFT code (1 atoms): 4 s on 16 vCPUs (AMD EPYC).", "PBEsol single point, with a search for lower electronic states, in the DFT code, 10 runs (107 to 178 atoms): 23 to 71 s each on one H100.", "RPBE stresses of the perfect crystal, for its lattice, in the DFT code (1 atoms): 5 s on 16 vCPUs (AMD EPYC).", "RPBE single point, with a search for lower electronic states, in the DFT code, 10 runs (107 to 178 atoms): 25 to 60 s each on one H100.", "r²SCAN single point, with a search for lower electronic states, in the DFT code (177 atoms): 82 s on one H200.", "PBEsol single point, with a search for lower electronic states, in the DFT code (177 atoms): 43 s on one H200.", "RPBE single point, with a search for lower electronic states, in the DFT code (177 atoms): 40 s on one H200.", "r²SCAN relaxations of forms, paths and saddles in the DFT code, 5 runs (107 to 108 atoms): 203 to 614 s each on 8 vCPUs (AMD EPYC, AMD EPYC 9755)."]}